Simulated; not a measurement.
{"formula": "Sc12Ni6Au", "space_group": "Im-3", "property": "orbital make-up of the electronic states", "method": {"name": "r²SCAN, with Löwdin's projections of the states", "program": "our DFT code", "known_error": "In our tests on 61 crystals, our DFT code and VASP agreed within 0.05 eV on a centre and 1 point on a share nine times in ten, but another choice of orbitals often changes a share by 10 to 60% of itself, and typically moves a centre by 0.1 eV, or by 0.3 for an early metal's d and 0.7 for a metal's p."}, "notes": ["Our DFT code projects the states on free atoms' orbitals, made orthogonal by Löwdin's method, and our own script averages over energy, so counts and shares are approximate.", "A shell's centre is the mean energy of the middle 80% of its filled states, over all its element's atoms, and its marks are the means around their 10% and 90% points. Its count includes its share of the bonds, so a formally empty shell has one too.", "Energies are from the Fermi level, and states are counted down to −12 eV, or −17 for Sc 3d. A shell may have gaps between its marks, so its centre is a mean and needn't be a level. Weight in a distant band can pull a mark far out, and the centre too.", "Densities of states are of both spins, and are converged to about 5%, except beside narrow peaks and in dips. Those at the Fermi level are averaged over about 0.1 eV, so beside a steep edge they take in its tail.", "The rest of the states lies in shells that aren't named, such as most elements' outer s, or in no orbital, as between the atoms. Most metals' empty p shells aren't projected on, so their neighbours' counts and shares take in part of that weight.", "The d shell of Sc is wide enough to take in part of the neighbours' states, so its weight in the filled states and at the Fermi level can be too high.", "These states are calculated without spin–orbit coupling, which would split Au 5d."], "caution": "The crystal's structure or ground state is in some doubt; see the notes after the results.", "structure": {"cell": {"a": 8.932}, "sites": [["Sc", "24g", 0, 0.186, 0.2943], ["Ni", "12e", 0.1307, 0, 0.5], ["Au", "2a", 0, 0, 0]], "relaxed_in": "r²SCAN", "starting_structure": "a calculated one from the Alexandria database"}, "values": {"filled_shells": {"Sc 3d": {"electrons_per_atom": 1.9, "centre_eV": -1.45, "lower_mark_eV": -3.5, "upper_mark_eV": -0.2}, "Ni 3d": {"electrons_per_atom": 8.9, "centre_eV": -2.23, "lower_mark_eV": -3.0, "upper_mark_eV": -1.3}, "Au 5d": {"electrons_per_atom": 9.5, "centre_eV": -4.79, "lower_mark_eV": -4.9, "upper_mark_eV": -4.4}}, "states_at_the_fermi_level_per_eV_per_atom": 0.92, "mean_states_per_eV_per_atom_in_ranges_from_the_fermi_level": {"−1.5 to 0 eV": 0.83, "−0.3 to 0 eV": 1.28, "0 to 0.3 eV": 0.98, "0 to 1.5 eV": 1.03}, "shares_at_the_fermi_level_percent": {"Sc 3d": 68, "Ni 3d": 11, "the rest": 21}, "states_at_the_fermi_level_per_eV_per_atom_of_its_element": {"Sc 3d": 0.99, "Ni 3d": 0.32, "Au 5d": 0.028}}, "ground_state": {"method": "r²SCAN", "program": "our DFT code", "energy_above_hull_meV_per_atom": 38, "magnetic_order": "ferromagnetic", "kind_of_order_is_decided_in_this_method": false}, "notes_on_the_results": {"notes": ["Within 1.5 eV of the Fermi level the density of states, per eV and atom and averaged over about 0.1 eV, is highest (1.67) at +1.25 eV. Within 1.5 eV of the Fermi level it is lowest (0.30) at +0.45 eV.", "The remaining notes are on the crystal's structure and ground state.", "The magnetic order is undecided, since a rougher run with opposed spins, which are slight within the atomic spheres, ended near or below parallel spins and wasn't followed up. DFT often gives a metal weak moments that the real one lacks, so this one's may not be real."]}, "run_times": {"this_property": ["Our DFT code, r²SCAN single point with density of states, 2 runs (19 atoms, 11×11×11 k-mesh for the density of states, spin-polarised): 1.7 min (6×6×6 k-mesh) and 2.5 min (9×9×9 k-mesh) on 16 vCPUs (Intel Xeon)."]}}